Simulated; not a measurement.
{"formula": "Sr3WO6", "space_group": "C2/m", "property": "dielectric response", "method": {"name": "r²SCAN perturbation theory, at 0 K", "program": "dft", "known_error": "In our tests against measurements, in r²SCAN, electronic permittivities under 5, in transition metals' compounds, were typically 10% off (4 crystals), and static ones from 20 to 40 were 16% off (20, mostly measured at room temperature)."}, "notes": ["The indices and the reflectance, at normal incidence, hold well below the gap and above the vibrations, and the polarisability is by Clausius and Mossotti's relation. A single permittivity is a mean over directions, and the single index and the reflectance follow from the mean electronic permittivity. The principal indices are listed lowest first, and the birefringence is their spread.", "Tensors have x along a and y in the plane of a and b, and a Born tensor is that of the atom at its site's listed position, with a row for each direction of the field. An element's sites are numbered in the structure's order.", "The listed frequencies are harmonic, at Γ and transverse, with each degenerate set given once. Stability away from Γ wasn't calculated.", "The values leave out spin–orbit coupling.", "The remaining notes are on the crystal's structure and ground state.", "In a wide-gap oxide of Ti, V, Nb, Ta, Mo or W, the gap in r²SCAN is typically 0 to 15% below the measured edge of absorption, by our tests."], "values": {"static_permittivity": 28.4, "electronic_permittivity": 3.92, "ionic_permittivity": 24.4, "refractive_index": 1.98, "principal_refractive_indices": [1.975, 1.977, 1.99], "birefringence": 0.015, "reflectance_below_the_gap": 0.108, "electronic_polarisability_Å3_per_formula_unit": 17.5, "static_permittivity_tensor": [[21.0, 0, 1.9], [0, 49.8, 0], [1.9, 0, 14.3]], "electronic_permittivity_tensor": [[3.93, 0, 0.03], [0, 3.91, 0], [0.03, 0, 3.93]], "born_charges_e": [{"site": "Sr1", "mean": 2.95, "tensor": [[2.78, 0, -0.37], [0, 2.85, 0], [0.37, 0, 3.21]]}, {"site": "Sr2", "mean": 2.5, "tensor": [[2.47, 0, 0.04], [0, 2.55, 0], [-0.2, 0, 2.48]]}, {"site": "W", "mean": 7.22, "tensor": [[7.51, 0, 0.12], [0, 7.09, 0], [0.15, 0, 7.05]]}, {"site": "O1", "mean": -2.52, "tensor": [[-2.55, 0, -1.18], [0, -1.55, 0], [-1.16, 0, -3.46]]}, {"site": "O2", "mean": -2.53, "tensor": [[-2.53, 0.99, 0.63], [1.02, -2.99, -0.7], [0.55, -0.66, -2.07]]}], "infrared_active_frequencies_cm-1": [56, 138, 154, 160, 161, 199, 201, 259, 284, 288, 319, 327, 522, 544, 574], "permittivity_that_each_adds": [12.2, 1.44, 1.93, 0.43, 0.41, 0.9, 0.48, 0.05, 1.54, 0.77, 1.09, 1.61, 0.55, 0.61, 0.45], "other_optical_frequencies_cm-1": [76, 131, 133, 153, 181, 261, 419, 425, 448, 581, 593, 810], "highest_polar_longitudinal_frequency_cm-1": 723}, "structure": {"cell": {"a": 10.099, "b": 5.902, "c": 5.984, "beta": 123.55}, "sites": [["Sr", "2a", 0, 0, 0], ["Sr", "4i", 0.2445, 0, 0.7233], ["W", "2d", 0, 0.5, 0.5], ["O", "4i", 0.2878, 0, 0.1789], ["O", "8j", 0.0637, 0.2712, 0.3479]], "relaxed_in": "r²SCAN", "starting_structure": "a calculated one from the Alexandria database"}, "ground_state": {"method": "r²SCAN", "program": "dft", "energy_above_hull_meV_per_atom": 25, "magnetic_order": "none"}, "notes_on_the_results": {"notes": ["Of the 24.4 that the ions add to the mean permittivity, 12.2 comes from the vibration at 56 cm⁻¹ (kinetic energy 49% O and 41% Sr). The polar vibrations' mean frequency, weighted by what each adds and taken over inverse squares, is 77 cm⁻¹.", "The lowest optical vibration's kinetic energy is 49% O and 41% Sr, and the highest one's 100% O.", "The structure's symmetry forbids piezoelectricity.", "The remaining notes are on the crystal's structure and ground state.", "The crystal lies 25 meV per atom above another structure of this formula, one from the Materials Project in space group P1."]}, "run_times": {"this_property": ["r²SCAN DFPT Γ-point phonons, permittivity and Born charges with their ground state (10 atoms, 4×4×4 k-mesh, further k-points of its own for the field's response): 22 s on 16 vCPUs (AMD EPYC)."]}}